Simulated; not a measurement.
{"material": "Cm ScAl₃N₄(010) [wurtzite (11-20)] on Immm CsS(011)", "family": "junctions of semiconductors and insulators", "design": {"substrate": "CsS", "film": "ScAl3N4", "fit": 1}, "method": "One abrupt interface between two stoichiometric slabs in vacuum, at 0 K, with the film strained to the substrate. Indices are on the axes of each space group's standard setting. Each crystal was relaxed beforehand in r²SCAN+rVV10 in VASP. The learned potential PET-MAD ranked its faces and endings, and with D3 chose the arrangement, and but for magnetic metals and some other magnets set the film's thinning and inner displacements and each slab's far face, which DFT holds as they are. r²SCAN+rVV10 in our DFT code (PAW, 480 eV, dipole correction) relaxed up to 6 Å on each side of the interface, and the same atoms of each slab alone, for up to three pairs of endings. The values are those of the pair with the highest work of separation less the cost of its two cuts, which is the potential's less what the bare slabs gain in DFT. Band edges are those of the unstrained bulk crystals in HSE06, plus any spin–orbit shift from r²SCAN in VASP, lined up by the atoms' potentials in each slab's middle, and followed to the interface along any field there.", "check_against_measurements": {"summary": "The valence offsets were compared with published measurements on 103 pairs, whatever face was measured, and the conduction offsets on 40, many of them derived from measured gaps. They were 0.91 and 0.93 eV off (root mean square). Half of the valence offsets were within 0.38 eV, but 19 missed by over 1 eV, and the worst by 3.9 eV. Sorted afterwards, those with a face that is said to be made neutral by a partly filled plane, or with a warning of a field, did no better than predicting no change, and those with a gap of over 6 eV were about 1.2 eV off. The work and the dipole are unchecked. About a fifth of the library was added after this comparison: most of its magnets, ordered alloys and semimetals, every crystal of over 24 atoms, and those with Pr, Nd or a noble gas.", "properties": {"valence offset": {"bar": "missed, with a mean error in a change of 0.92 eV, against a bar of 0.35 and 1.76 for predicting no change", "least_change_taken_as_resolved": "0.95 eV"}, "conduction offset": {"bar": "missed, with a mean error in a change of 0.70 eV, against a bar of 0.35 and 1.42 for predicting no change", "least_change_taken_as_resolved": "0.95 eV"}}}, "known_limit": "Our DFT code often warns that a k-mesh, which is shifted off Γ, lacks the crystal's symmetry. For 107 bulk crystals with that warning, the HSE06 gaps were within 0.1 eV of VASP's. Its effect on the slabs is untested.", "warnings": ["ScAl₃N₄ is a small ordered cell, which stands for a crystal whose mixed atoms are usually disordered. Its gap and band edges may differ from a random one's by a few tenths of an eV.", "Nothing tests how far the two crystals would react in time, or whether this interface could be grown. Other faces, endings or oxygen contents can give very different values."], "caution": "Some of these results are doubtful; see the notes after them.", "substrate": {"formula": "CsS", "space_group": "Immm", "lattice_lengths_A": [5.132, 7.331, 8.886], "face": "(011)", "cells_in_the_ending": 1, "outer_planes_before_relaxing": "Cs, S at 0.5 Å, S at 2.1 Å, Cs at 2.7 Å", "on_the_relaxed_bare_face": "each element's outermost atom lies at a depth of 0.0 Å for Cs and 0.5 Å for S", "hse06_gap_eV": 2.7, "r2scan_rvv10_gap_without_spin_orbit_coupling_eV": 1.91, "spin_orbit_coupling_included": true, "bare_ionisation_energy_eV": 3.35, "bare_electron_affinity_eV": 0.65}, "film": {"formula": "ScAl3N4", "space_group": "Cm", "lattice_lengths_A": [11.554, 3.202, 5.592], "face": "(010)", "cells_in_the_ending": 1, "outer_planes_before_relaxing": "ScAl₃N₄, ScAl₃N₄ at 1.6 Å", "on_the_relaxed_bare_face": "each element's outermost atom lies at a depth of 0.0 Å for Sc, 0.1 Å for N and 0.5 Å for Al", "note": "The lattice lengths are the unstrained crystal's, and the bare levels the strained film's.", "hse06_gap_eV": 5.04, "r2scan_rvv10_gap_without_spin_orbit_coupling_eV": 4.23, "spin_orbit_coupling_included": false, "bare_ionisation_energy_eV": 6.08, "bare_electron_affinity_eV": 1.04}, "fit": "2 cells of ScAl₃N₄(010) on 4 of CsS(011), with [101] along [100], in 118.2 Å² and 256 atoms; the film is strained by +3.0% and +1.5% in the plane and −1.3% along its normal", "values": {"valence_offset_eV": -1.33, "conduction_offset_eV": 1.01, "work_of_separation_J_per_m2": 0.61, "shortest_distance_across_A": 2.62, "interface_dipole_eV": 1.4, "alignment": "straddling (type I), with the lower conduction edge in CsS and the higher valence edge in CsS"}, "standard_errors": {}, "definitions": {"valence_offset_eV": "The film's valence edge less the substrate's.", "conduction_offset_eV": "The film's conduction edge less the substrate's.", "work_of_separation_J_per_m2": "The energy to part the interface into two relaxed slabs, with the film still strained.", "shortest_distance_across_A": "The shortest distance between an atom of the substrate and one of the film.", "interface_dipole_eV": "How far joining raises the film's levels against the substrate's, from where a common vacuum level puts them."}, "search": ["the learned potential PET-MAD, with D3's dispersion, relaxed 32 placings, and has a work of separation of 0.63 J/m² for this one", "CsS ends, before relaxing and in one cell of its face, in Cs, S at 0.5 Å, S at 2.1 Å, Cs at 2.7 Å", "ScAl₃N₄ ends, before relaxing and in one cell of its face, in ScAl₃N₄, ScAl₃N₄ at 1.6 Å", "ScAl₃N₄'s indices are on its ordered cell's axes, and its (010) is the (11-20) face of its parent wurtzite"], "other_endings": [], "bonding": "shortest distance across 2.62 Å (Al–S, the film's atom first); contacts within 1.17 times their covalent radii and 0.7 Å of both atoms' shortest: Al–S 1.7 per nm² at 2.62 Å, Sc–S 1.7 per nm² at 2.65 Å, N–Cs 6.8 per nm² at 3.21–3.68 Å, Al–Cs 4.2 per nm² at 3.31–3.87 Å", "structure": {"cell_A": [[-10.264, 0.0, 0.0], [0.0, -11.519, 0.0], [0.0, 0.0, 53.76]], "symbols": "Cs S S Cs Cs S S Cs Cs S S Cs Cs S S Cs Cs S S Cs Cs S S Cs Cs S S Cs Cs S S Cs Cs S S Cs Cs S S Cs Cs S S Cs Cs S S Cs Cs S S Cs Cs S S Cs Cs S S Cs Cs S S Cs Sc Al Al Al N N N N Sc Al Al Al N N N N Sc Al Al Al N N N N Sc Al Al Al N N N N Sc Al Al Al N N N N Sc Al Al Al N N N N Sc Al Al Al N N N N Sc Al Al Al N N N N Sc Al Al Al N N N N Sc Al Al Al N N N N Sc Al Al Al N N N N Sc Al Al Al N N N N Sc Al Al Al N N N N Sc Al Al Al N N N N Sc Al Al Al N N N N Sc Al Al Al N N N N Sc Al Al Al N N N N Sc Al Al Al N N N N Sc Al Al Al N N N N Sc Al Al Al N N N N Sc Al Al Al N N N N Sc Al Al Al N N N N Sc Al Al Al N N N N Sc Al Al Al N N N N", "substrate_atoms": 64, "positions_from_the_learned_potential_A": [[-7.7, -3.21, 7.29], [-5.14, -5.46, 7.8], [-5.14, -4.13, 9.44], [-5.14, -0.65, 9.95], [-5.13, -4.29, 12.94], [-5.13, -0.81, 13.46], [-7.7, -5.23, 15.08], [-7.7, -1.76, 15.6], [-7.7, -5.38, 18.6], [-7.7, -1.91, 19.12], [-7.7, -0.57, 20.74], [-5.13, -2.85, 21.26], [-6.76, -0.61, 24.08], [-4.01, -3.08, 24.57], [-3.98, -1.54, 26.01], [-6.63, -3.73, 26.8], [-2.57, -3.21, 7.29], [-0.01, -5.46, 7.8], [-0.01, -4.13, 9.44], [-0.01, -0.65, 9.95], [-10.26, -4.29, 12.94], [-10.26, -0.81, 13.46], [-2.57, -5.23, 15.08], [-2.57, -1.76, 15.6], [-2.57, -5.38, 18.6], [-2.57, -1.91, 19.12], [-2.57, -0.57, 20.74], [-10.26, -2.85, 21.26], [-1.48, -0.57, 24.06], [-9.21, -2.99, 24.74], [-9.05, -1.56, 26.32], [-1.48, -3.72, 26.84], [-5.14, -8.97, 7.29], [-2.57, -11.22, 7.8], [-2.57, -9.89, 9.44], [-2.57, -6.41, 9.95], [-2.57, -10.05, 12.94], [-2.57, -6.57, 13.46], [-5.13, -10.99, 15.08], [-5.13, -7.52, 15.6], [-5.13, -11.14, 18.6], [-5.13, -7.67, 19.12], [-5.13, -6.33, 20.74], [-2.57, -8.61, 21.26], [-5.6, -6.47, 24.24], [-3.12, -8.92, 24.66], [-3.03, -7.42, 26.14], [-5.66, -9.76, 26.83], [-0.0, -8.97, 7.29], [-7.7, -11.22, 7.8], [-7.7, -9.89, 9.44], [-7.7, -6.41, 9.95], [-7.7, -10.05, 12.94], [-7.7, -6.57, 13.46], [-10.26, -10.99, 15.08], [-10.26, -7.52, 15.6], [-10.26, -11.14, 18.6], [-10.26, -7.67, 19.12], [-10.26, -6.33, 20.74], [-7.7, -8.61, 21.26], [-0.31, -6.41, 24.27], [-8.26, -8.84, 24.82], [-8.21, -7.46, 26.48], [-0.48, -9.72, 26.87], [-8.97, -4.61, 46.47], [-6.63, -2.85, 45.89], [-4.02, -4.33, 46.0], [-1.41, -2.92, 45.97], [-8.4, -2.71, 46.16], [-5.83, -4.47, 46.09], [-3.16, -2.79, 46.36], [-0.64, -4.54, 46.09], [-3.84, -7.41, 44.83], [-1.34, -5.53, 44.69], [-9.05, -7.46, 44.73], [-6.47, -5.57, 44.69], [-3.27, -5.41, 44.69], [-0.78, -7.43, 44.68], [-8.36, -5.69, 44.81], [-5.94, -7.42, 44.64], [-9.01, -4.57, 43.18], [-6.54, -2.62, 43.06], [-3.92, -4.51, 43.1], [-1.35, -2.67, 43.07], [-8.46, -2.54, 43.1], [-5.92, -4.53, 43.09], [-3.24, -2.75, 43.16], [-0.84, -4.56, 43.08], [-3.89, -7.42, 41.54], [-1.42, -5.48, 41.54], [-9.06, -7.4, 41.54], [-6.48, -5.53, 41.54], [-3.33, -5.4, 41.54], [-0.79, -7.39, 41.54], [-8.38, -5.64, 41.54], [-5.99, -7.42, 41.54], [-9.03, -4.54, 39.96], [-6.55, -2.6, 39.96], [-3.93, -4.52, 39.96], [-1.35, -2.65, 39.96], [-8.47, -2.52, 39.96], [-5.92, -4.51, 39.96], [-3.25, -2.76, 39.96], [-0.86, -4.54, 39.96], [-3.89, -7.42, 38.38], [-1.42, -5.48, 38.38], [-9.06, -7.4, 38.38], [-6.48, -5.53, 38.38], [-3.33, -5.4, 38.38], [-0.79, -7.39, 38.38], [-8.38, -5.64, 38.38], [-5.99, -7.42, 38.38], [-9.03, -4.54, 36.8], [-6.55, -2.6, 36.8], [-3.93, -4.52, 36.8], [-1.35, -2.65, 36.8], [-8.47, -2.52, 36.8], [-5.92, -4.51, 36.8], [-3.25, -2.76, 36.8], [-0.86, -4.54, 36.8], [-3.89, -7.42, 35.22], [-1.42, -5.48, 35.22], [-9.06, -7.4, 35.22], [-6.48, -5.53, 35.22], [-3.33, -5.4, 35.22], [-0.79, -7.39, 35.22], [-8.38, -5.64, 35.22], [-5.99, -7.42, 35.22], [-9.01, -4.55, 33.61], [-6.55, -2.61, 33.67], [-3.92, -4.51, 33.65], [-1.36, -2.65, 33.67], [-8.47, -2.53, 33.63], [-5.92, -4.52, 33.66], [-3.25, -2.75, 33.6], [-0.84, -4.53, 33.68], [-3.87, -7.44, 31.96], [-1.4, -5.5, 32.17], [-9.03, -7.4, 32.05], [-6.46, -5.56, 32.14], [-3.31, -5.41, 32.1], [-0.77, -7.41, 32.1], [-8.35, -5.64, 32.0], [-5.97, -7.45, 32.11], [-8.96, -4.55, 30.35], [-6.5, -2.68, 30.53], [-3.88, -4.57, 30.46], [-1.35, -2.7, 30.52], [-8.43, -2.53, 30.42], [-5.88, -4.57, 30.52], [-3.23, -2.81, 30.33], [-0.79, -4.55, 30.58], [-3.78, -7.47, 28.68], [-1.46, -5.84, 29.43], [-9.04, -7.29, 28.97], [-6.52, -5.89, 29.34], [-3.2, -5.59, 29.05], [-0.62, -7.4, 29.1], [-8.23, -5.65, 28.81], [-5.75, -7.49, 29.11], [-8.97, -10.37, 46.47], [-6.63, -8.61, 45.89], [-4.02, -10.09, 46.0], [-1.41, -8.68, 45.97], [-8.4, -8.47, 46.16], [-5.83, -10.23, 46.09], [-3.16, -8.55, 46.36], [-0.64, -10.3, 46.09], [-3.84, -1.65, 44.83], [-1.34, -11.28, 44.69], [-9.05, -1.7, 44.73], [-6.47, -11.33, 44.69], [-3.27, -11.17, 44.69], [-0.78, -1.67, 44.68], [-8.36, -11.45, 44.81], [-5.94, -1.66, 44.64], [-9.01, -10.33, 43.18], [-6.54, -8.38, 43.06], [-3.92, -10.27, 43.1], [-1.35, -8.43, 43.07], [-8.46, -8.3, 43.1], [-5.92, -10.29, 43.09], [-3.24, -8.51, 43.16], [-0.84, -10.32, 43.08], [-3.89, -1.66, 41.54], [-1.42, -11.24, 41.54], [-9.06, -1.64, 41.54], [-6.48, -11.29, 41.54], [-3.33, -11.16, 41.54], [-0.79, -1.63, 41.54], [-8.38, -11.4, 41.54], [-5.99, -1.66, 41.54], [-9.03, -10.3, 39.96], [-6.55, -8.36, 39.96], [-3.93, -10.28, 39.96], [-1.35, -8.41, 39.96], [-8.47, -8.28, 39.96], [-5.92, -10.27, 39.96], [-3.25, -8.52, 39.96], [-0.86, -10.3, 39.96], [-3.89, -1.66, 38.38], [-1.42, -11.24, 38.38], [-9.06, -1.64, 38.38], [-6.48, -11.29, 38.38], [-3.33, -11.16, 38.38], [-0.79, -1.63, 38.38], [-8.38, -11.4, 38.38], [-5.99, -1.66, 38.38], [-9.03, -10.3, 36.8], [-6.55, -8.36, 36.8], [-3.93, -10.28, 36.8], [-1.35, -8.41, 36.8], [-8.47, -8.28, 36.8], [-5.92, -10.27, 36.8], [-3.25, -8.52, 36.8], [-0.86, -10.3, 36.8], [-3.89, -1.66, 35.22], [-1.42, -11.24, 35.22], [-9.06, -1.64, 35.22], [-6.48, -11.29, 35.22], [-3.33, -11.16, 35.22], [-0.79, -1.63, 35.22], [-8.38, -11.4, 35.22], [-5.99, -1.66, 35.22], [-9.01, -10.31, 33.62], [-6.54, -8.37, 33.67], [-3.92, -10.27, 33.65], [-1.36, -8.41, 33.66], [-8.46, -8.29, 33.64], [-5.92, -10.28, 33.66], [-3.25, -8.51, 33.6], [-0.84, -10.29, 33.68], [-3.88, -1.69, 31.96], [-1.41, -11.26, 32.18], [-9.05, -1.65, 32.05], [-6.47, -11.33, 32.15], [-3.32, -11.18, 32.09], [-0.79, -1.65, 32.11], [-8.36, -11.41, 32.0], [-5.98, -1.69, 32.11], [-8.99, -10.3, 30.38], [-6.48, -8.44, 30.52], [-3.91, -10.32, 30.47], [-1.32, -8.47, 30.51], [-8.39, -8.3, 30.45], [-5.91, -10.33, 30.53], [-3.19, -8.58, 30.36], [-0.81, -10.33, 30.57], [-3.92, -1.69, 28.66], [-1.57, -0.05, 29.44], [-9.17, -1.51, 28.97], [-6.64, -0.12, 29.36], [-3.3, -11.32, 29.02], [-0.74, -1.62, 29.11], [-8.34, -11.4, 28.8], [-5.86, -1.71, 29.09]], "relaxed_positions_A": [[-7.7, -3.21, 7.29], [-5.14, -5.46, 7.8], [-5.14, -4.13, 9.44], [-5.14, -0.65, 9.95], [-5.13, -4.29, 12.94], [-5.13, -0.81, 13.46], [-7.7, -5.23, 15.08], [-7.7, -1.76, 15.6], [-7.7, -5.38, 18.6], [-7.7, -1.91, 19.12], [-7.7, -0.57, 20.74], [-5.13, -2.85, 21.26], [-6.73, -0.58, 24.07], [-3.98, -3.05, 24.55], [-3.95, -1.53, 26.02], [-6.59, -3.75, 26.75], [-2.57, -3.21, 7.29], [-0.01, -5.46, 7.8], [-0.01, -4.13, 9.44], [-0.01, -0.65, 9.95], [-10.26, -4.29, 12.94], [-10.26, -0.81, 13.46], [-2.57, -5.23, 15.08], [-2.57, -1.76, 15.6], [-2.57, -5.38, 18.6], [-2.57, -1.91, 19.12], [-2.57, -0.57, 20.74], [-10.26, -2.85, 21.26], [-1.47, -0.55, 24.05], [-9.19, -2.94, 24.73], [-8.99, -1.53, 26.34], [-1.43, -3.74, 26.79], [-5.14, -8.97, 7.29], [-2.57, -11.22, 7.8], [-2.57, -9.89, 9.44], [-2.57, -6.41, 9.95], [-2.57, -10.05, 12.94], [-2.57, -6.57, 13.46], [-5.13, -10.99, 15.08], [-5.13, -7.52, 15.6], [-5.13, -11.14, 18.6], [-5.13, -7.67, 19.12], [-5.13, -6.33, 20.74], [-2.57, -8.61, 21.26], [-5.65, -6.44, 24.2], [-3.14, -8.85, 24.64], [-3.08, -7.37, 26.13], [-5.71, -9.71, 26.8], [-0.0, -8.97, 7.29], [-7.7, -11.22, 7.8], [-7.7, -9.89, 9.44], [-7.7, -6.41, 9.95], [-7.7, -10.05, 12.94], [-7.7, -6.57, 13.46], [-10.26, -10.99, 15.08], [-10.26, -7.52, 15.6], [-10.26, -11.14, 18.6], [-10.26, -7.67, 19.12], [-10.26, -6.33, 20.74], [-7.7, -8.61, 21.26], [-0.37, -6.38, 24.23], [-8.3, -8.78, 24.81], [-8.25, -7.4, 26.47], [-0.54, -9.69, 26.84], [-8.98, -4.61, 46.48], [-6.64, -2.84, 45.9], [-4.03, -4.33, 46.01], [-1.42, -2.92, 45.98], [-8.41, -2.71, 46.17], [-5.84, -4.47, 46.1], [-3.17, -2.79, 46.37], [-0.65, -4.54, 46.1], [-3.85, -7.41, 44.84], [-1.35, -5.52, 44.7], [-9.06, -7.46, 44.74], [-6.48, -5.57, 44.7], [-3.28, -5.4, 44.7], [-0.79, -7.43, 44.69], [-8.37, -5.69, 44.83], [-5.95, -7.42, 44.66], [-9.02, -4.57, 43.2], [-6.55, -2.61, 43.07], [-3.93, -4.51, 43.11], [-1.35, -2.67, 43.08], [-8.47, -2.54, 43.11], [-5.93, -4.52, 43.11], [-3.25, -2.74, 43.18], [-0.85, -4.55, 43.09], [-3.9, -7.42, 41.55], [-1.43, -5.48, 41.55], [-9.07, -7.39, 41.55], [-6.49, -5.52, 41.55], [-3.34, -5.4, 41.55], [-0.8, -7.39, 41.55], [-8.39, -5.64, 41.55], [-6.0, -7.42, 41.55], [-9.03, -4.54, 39.97], [-6.56, -2.6, 39.97], [-3.94, -4.51, 39.97], [-1.36, -2.64, 39.97], [-8.47, -2.52, 39.97], [-5.93, -4.51, 39.97], [-3.25, -2.76, 39.97], [-0.87, -4.54, 39.97], [-3.9, -7.42, 38.39], [-1.43, -5.48, 38.39], [-9.07, -7.39, 38.39], [-6.49, -5.52, 38.39], [-3.34, -5.4, 38.39], [-0.8, -7.39, 38.39], [-8.39, -5.64, 38.39], [-6.0, -7.42, 38.39], [-9.03, -4.54, 36.81], [-6.56, -2.6, 36.81], [-3.94, -4.51, 36.81], [-1.36, -2.64, 36.81], [-8.47, -2.52, 36.81], [-5.93, -4.51, 36.81], [-3.25, -2.76, 36.81], [-0.87, -4.54, 36.81], [-3.9, -7.42, 35.23], [-1.43, -5.48, 35.23], [-9.07, -7.39, 35.23], [-6.49, -5.52, 35.23], [-3.34, -5.4, 35.23], [-0.8, -7.39, 35.23], [-8.39, -5.64, 35.23], [-6.0, -7.42, 35.23], [-9.01, -4.55, 33.62], [-6.55, -2.6, 33.67], [-3.94, -4.51, 33.66], [-1.37, -2.65, 33.67], [-8.47, -2.53, 33.64], [-5.93, -4.51, 33.67], [-3.27, -2.74, 33.61], [-0.84, -4.53, 33.69], [-3.86, -7.44, 31.95], [-1.41, -5.49, 32.18], [-9.05, -7.4, 32.05], [-6.46, -5.57, 32.15], [-3.32, -5.41, 32.12], [-0.79, -7.41, 32.1], [-8.36, -5.64, 32.01], [-5.96, -7.45, 32.12], [-8.96, -4.55, 30.35], [-6.5, -2.68, 30.53], [-3.9, -4.57, 30.48], [-1.35, -2.71, 30.52], [-8.43, -2.53, 30.43], [-5.89, -4.57, 30.54], [-3.23, -2.82, 30.34], [-0.79, -4.56, 30.58], [-3.78, -7.48, 28.68], [-1.46, -5.84, 29.43], [-9.05, -7.29, 28.96], [-6.52, -5.88, 29.34], [-3.21, -5.6, 29.08], [-0.62, -7.41, 29.11], [-8.23, -5.65, 28.81], [-5.73, -7.47, 29.13], [-8.98, -10.37, 46.48], [-6.64, -8.6, 45.9], [-4.03, -10.09, 46.01], [-1.42, -8.68, 45.98], [-8.41, -8.47, 46.17], [-5.84, -10.23, 46.1], [-3.17, -8.55, 46.37], [-0.65, -10.3, 46.1], [-3.85, -1.65, 44.84], [-1.35, -11.28, 44.7], [-9.06, -1.7, 44.74], [-6.48, -11.33, 44.7], [-3.28, -11.16, 44.7], [-0.79, -1.67, 44.69], [-8.37, -11.45, 44.83], [-5.95, -1.66, 44.66], [-9.02, -10.33, 43.2], [-6.55, -8.37, 43.07], [-3.93, -10.27, 43.11], [-1.35, -8.43, 43.08], [-8.47, -8.3, 43.11], [-5.93, -10.28, 43.11], [-3.25, -8.5, 43.18], [-0.85, -10.31, 43.09], [-3.9, -1.66, 41.55], [-1.43, -11.24, 41.55], [-9.07, -1.64, 41.55], [-6.49, -11.28, 41.55], [-3.34, -11.16, 41.55], [-0.8, -1.63, 41.55], [-8.39, -11.4, 41.55], [-6.0, -1.66, 41.55], [-9.03, -10.3, 39.97], [-6.56, -8.36, 39.97], [-3.94, -10.27, 39.97], [-1.36, -8.4, 39.97], [-8.47, -8.28, 39.97], [-5.93, -10.27, 39.97], [-3.25, -8.52, 39.97], [-0.87, -10.3, 39.97], [-3.9, -1.66, 38.39], [-1.43, -11.24, 38.39], [-9.07, -1.64, 38.39], [-6.49, -11.28, 38.39], [-3.34, -11.16, 38.39], [-0.8, -1.63, 38.39], [-8.39, -11.4, 38.39], [-6.0, -1.66, 38.39], [-9.03, -10.3, 36.81], [-6.56, -8.36, 36.81], [-3.94, -10.27, 36.81], [-1.36, -8.4, 36.81], [-8.47, -8.28, 36.81], [-5.93, -10.27, 36.81], [-3.25, -8.52, 36.81], [-0.87, -10.3, 36.81], [-3.9, -1.66, 35.23], [-1.43, -11.24, 35.23], [-9.07, -1.64, 35.23], [-6.49, -11.28, 35.23], [-3.34, -11.16, 35.23], [-0.8, -1.63, 35.23], [-8.39, -11.4, 35.23], [-6.0, -1.66, 35.23], [-9.01, -10.31, 33.62], [-6.55, -8.36, 33.67], [-3.94, -10.27, 33.66], [-1.36, -8.41, 33.67], [-8.47, -8.29, 33.64], [-5.94, -10.27, 33.67], [-3.26, -8.5, 33.61], [-0.84, -10.29, 33.69], [-3.88, -1.69, 31.95], [-1.41, -11.26, 32.18], [-9.07, -1.65, 32.04], [-6.47, -11.33, 32.15], [-3.33, -11.18, 32.11], [-0.81, -1.65, 32.11], [-8.37, -11.41, 32.01], [-5.98, -1.69, 32.12], [-8.98, -10.3, 30.37], [-6.48, -8.44, 30.53], [-3.92, -10.33, 30.48], [-1.32, -8.48, 30.51], [-8.39, -8.29, 30.45], [-5.91, -10.33, 30.53], [-3.19, -8.59, 30.36], [-0.81, -10.34, 30.57], [-3.9, -1.71, 28.67], [-1.56, -0.06, 29.42], [-9.17, -1.52, 28.95], [-6.62, -0.11, 29.34], [-3.3, -11.35, 29.06], [-0.73, -1.63, 29.11], [-8.33, -11.41, 28.8], [-5.84, -1.7, 29.12]], "largest_force_eV_per_A": 0.035}, "notes_on_the_results": {"warnings": ["The joined cell has rearranged, moving an atom of S in CsS by 1.3 Å, and another search could end elsewhere.", "The calculated cell of CsS differs in shape from its measured one by over 5%, so the fit and the strains may not be the real crystal's."]}, "run_times": ["structure search with the learned potential PET-MAD and D3 (256 atoms): 794 s on 16 vCPUs (AMD EPYC).", "r²SCAN+rVV10 potentials and edges of a bulk crystal in our DFT code, 2 runs (4 to 8 atoms): 4 to 5 s each on 16 vCPUs (AMD EPYC).", "HSE06 band edges of a bulk crystal in our DFT code, 2 runs (4 to 8 atoms): 7 to 8 s each on 16 vCPUs (AMD EPYC).", "r²SCAN+rVV10 relaxation of a slab in our DFT code, 3 runs (64 to 256 atoms): 89 to 584 s each on 16 vCPUs (Intel Xeon).", "r²SCAN+rVV10 single point of a slab in our DFT code, 3 runs (64 to 256 atoms): 76 to 294 s each on 16 vCPUs (Intel Xeon)."]}